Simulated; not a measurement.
{"formula": "CsCdAsSe3", "space_group": "P2_1/c", "property": "point defect", "of": {"defect": "As vacancy"}, "method": {"name": "r²SCAN+rVV10 supercell at one k-point, searched from several starting structures in PBEsol, corrected for its size, and set against HSE06's band edges", "program": "VASP 6.6.1, with our DFT code for the band edges and the permittivity, and pydefect 0.10.1 for the correction"}, "notes": ["Charges from +3 to −3 were calculated, in a supercell of 48 atoms whose images lie 12.5 Å apart. There, at one mean-value k-point, away from Γ, VASP relaxed 36 defect structures with PBEsol, and then, with r²SCAN+rVV10, the best at each charge that the defect held. A relaxation stops, often at its first step in the second functional, once it is predicted to gain under 4 meV more in the first or 8 meV in the second, and that gain is counted. One that runs out of steps may have up to 50 meV left. The size correction (after Kumagai and Oba) uses a static permittivity of 6.5 to 10.5 by axis.", "The remaining notes are on the crystal's structure and ground state.", "The gap in r²SCAN+rVV10 is typically 20 to 30% too narrow, by our tests."], "caution": "Some of these results are doubtful; see the notes after them.", "values": {"host_band_gap_eV": 2.83, "stable_charges": [1, -1, -3], "further_charges_may_be_stable": true, "transition_levels": [{"charges": "+1/-1", "above_valence_band_eV": 1.07, "below_conduction_band_eV": 1.76}, {"charges": "-1/-3", "above_valence_band_eV": 2.26, "below_conduction_band_eV": 0.57}], "formation_energy_with_fermi_level_at_valence_band_top_eV": {"+2": 0.48, "+1": 0.16, "0": 1.46, "-1": 2.29, "-2": 4.62, "-3": 6.81}, "formation_energy_with_fermi_level_in_mid_gap_eV": 0.88, "growth_for_these_energies": {"favours_the_defect": "most", "chemical_potentials_from_elements_at_0_K_eV": {"As": -0.47}, "in_equilibrium_with": ["solid CdSe from the Materials Project", "solid CsSe₄ from the Materials Project", "solid Cs₃AsSe₄ from the Materials Project"]}, "opposite_growth": {"chemical_potentials_from_elements_at_0_K_eV": {"As": 0.0}, "in_equilibrium_with": ["elemental As"], "adds_to_formation_energy_eV": 0.47}, "capture_of_a_carrier": {"charge_before": 1, "captures": "electron", "zero_phonon_line_eV": 1.53, "relaxation_energy_eV": 0.81, "mean_phonon_energy_meV": null, "huang_rhys_factor": null, "classical_barrier_to_nonradiative_capture_eV": null, "emission_peak_if_radiative_eV": 0.72, "emission_width_at_300_K_eV": 0.49}}, "structure": {"cell": {"a": 10.377, "b": 6.886, "c": 14.674, "beta": 132.18}, "sites": [["Cs", "4e", 0.1169, 0.207, 0.1818], ["Cd", "4e", 0.4818, 0.1714, 0.1425], ["As", "4e", 0.4027, 0.6441, 0.0321], ["Se", "4e", 0.2085, 0.1148, 0.4719], ["Se", "4e", 0.2535, 0.6848, 0.3446], ["Se", "4e", 0.3387, 0.6533, 0.6341]], "relaxed_in": "r²SCAN+rVV10", "starting_structure": "a measured one from the Crystallography Open Database"}, "ground_state": {"method": "r²SCAN+rVV10", "program": "our DFT code", "energy_above_hull_meV_per_atom": 0, "magnetic_order": "none"}, "notes_on_the_results": {"notes": ["Aligned by the mean electrostatic potential, HSE06's valence-band top lies 0.26 eV below r²SCAN+rVV10's, and its conduction-band bottom 0.25 eV above r²SCAN+rVV10's, whose gap is 2.32 eV with the supercell's settings. Unless it is said below, a deep level stays put while those edges move, so its depth changes by that edge's shift.", "The level (+1/−1) takes more than one electron at once (negative U), and there the charge 0 lies 0.23 eV higher. The level (−1/−3) takes more than one electron at once, but there the charge −2 lies 0.06 eV higher, so near that a negative U isn't shown.", "At a charge of −3, one Cd atom nearby moves 1.3 Å towards the site, and then has 4 Se at 2.57 to 2.77 Å. At a charge of −1, one Cd atom nearby moves 1.5 Å towards the site, and then has 4 Se at 2.59 to 2.80 Å, and two Se have formed a bond of 2.40 Å. At a charge of +1, one Se atom nearby moves 2.1 Å, into the empty site, and then has 2 Se at 2.34 to 2.42 Å.", "At a charge of +1 the defect can capture an electron from the conduction-band bottom, which frees 1.53 eV. The atoms then rearrange, by 26.5 amu^½ Å in mass-weighted distance, and give 0.81 eV to phonons, so the emission peaks at 0.72 eV. Of that relaxation, 0.13 eV is the correction for the cell's size, mostly for the ions' polarisation beyond it. The motion and its forces are only those within the cell. An atom moves by 1.5 Å or more, so that distance is too long if a like site lies nearer. By the forces that set off that motion, the phonons' mean energy is 17 meV, and so the Huang–Rhys factor is 48. That makes the band 0.28 eV wide at half its height in the cold, and 0.49 eV at 300 K. The two states' parabolas cross 0.16 eV up, which is the classical barrier to capture without light. Any error in HSE06's gap passes into these energies. This capture is at the level (+1/0), 1.29 eV above the valence-band top and 1.53 eV below the conduction-band bottom. That isn't among the levels above, since the state at a charge of 0 misses being stable by 0.23 eV where it comes nearest. In that state, with one unpaired electron and 77% of the atoms' spin on two Se, one Se atom nearby moves 2.0 Å, into the empty site, and then has 1 Se at 2.35 Å and 1 Cd at 2.85 Å. One pair of parabolas doesn't describe so long a move, so the phonons' energy, the Huang–Rhys factor and the barrier can't be trusted. The electron is taken from its band's edge, though by this method it first traps itself in this crystal, by 0.68 eV, which would lower the zero-phonon line by as much. In our tests in GaN, this method's emission peaks were 0.15 to 0.9 eV too low.", "At a charge of −1 at least one starting structure didn't settle, or rearranged the whole cell, and is left out. At a charge of −1 or above, the vacancy's holes can bond the anions around it in many ways. So further starting structures brought those anions together, or moved one towards the empty site. The most promising new structures, if any, were also relaxed in r²SCAN+rVV10, and count where it finds them clearly lower. A still lower one isn't ruled out.", "With the Fermi level less than 0.56 eV below the conduction-band bottom its energy is below zero, so it would form until it had pushed the Fermi level back.", "At a charge of +2, where it isn't stable, the last carriers may be the band's own, which only so small a cell holds near the defect. The size correction reaches 2.0 eV, so the energy at a charge of −3 is less sure. By this method, the last electron at a charge of −3 is bound hardly more deeply, if at all, than one that traps itself in the perfect crystal, which gains 0.68 eV with its self-interaction avoided. So it may belong or pass to the host, and that charge may not be stable. Only the nearest neighbours are listed, so longer bonds may be left out. HSE06 often makes so wide a gap too narrow, by a few tenths of an eV or, in the widest, by over 2 eV, so levels may lie further from one edge or both than is given, and one just inside the true gap may be missed. The edges' error also passes into the formation energies of charged states, and of those with a shallow or localised carrier."], "on_the_method": {"known_error": "This sort of defect wasn't checked systematically, but donors' levels deeper than 0.1 eV were 0.4 eV from measured ones on average, and anion vacancies' 0.6 eV; formation energies were 0.5 eV off for Schottky and Frenkel pairs, nearly all in halides, and a like calculation of neutral oxygen vacancies was 0.8 eV off."}}, "run_times": {"this_property": ["Our DFT code, r²SCAN single point (24 atoms, 18 k-points): 27 s on 4 vCPUs (AMD EPYC).", "Our DFT code, r²SCAN single point (24 atoms, 54 k-points): 19 s on 16 vCPUs (AMD EPYC).", "Our DFT code, r²SCAN single point with band energies, 4 runs (24 atoms): from 15 s (45 k-points, bands at 4 k-points) to 35 s (18 k-points, bands at 58 k-points) on 16 vCPUs, summing to 1.7 min.", "Our DFT code, HSE06 single point with band energies (24 atoms, 18 k-points, bands at 3 k-points): 6.3 min on 32 vCPUs (Intel Xeon).", "Our DFT code, r²SCAN DFPT Γ-point phonons, permittivity and Born charges with their ground state (24 atoms, 24 k-points, further k-points of its own for the field's response): 8.0 min on 16 vCPUs (Intel Xeon).", "pydefect, finite-size charge corrections, 38 runs: 2 to 4 s each on 4 vCPUs, summing to 1.8 min.", "Its runs, timed or not, include those on the perfect crystal, and any on an element, but not those behind its hull of competing phases."]}}